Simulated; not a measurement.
{"formula": "AgBiCu2F8", "space_group": "I422", "property": "magnetic ground state among collinear orders", "method": {"name": "r²SCAN+U (U = 3 eV on Cu)", "program": "dft", "known_error": "It can choose the wrong order, or give one to a crystal that really has none, and on three antiferromagnets of divalent Cu in our tests, r²SCAN with a U made the strongest coupling 1.3 to 1.9 times the measured one. Its competing phases and elements may have used one too. Put on one zero, their energies agreed within 0.13 meV per atom in nine of ten, but about one magnetic run in fifty ended in another state."}, "notes": ["The moments are spins alone, and a site's is that within a sphere whose radius is about 0.4 of its atom's shortest bond.", "The values with spin–orbit coupling rest on a further run, with no atom moved and the spins started along c. All the others leave it out.", "In our tests on five chlorides and bromides, the gap in r²SCAN with a U was up to 1.5 eV too narrow. We have tested no fluoride, whose gap may be several eV too narrow.", "With spin–orbit coupling a gap in r²SCAN+U is usually too narrow, so it needn't be nearer the real one than the gap without.", "Where Cu is beyond divalent, the gap and the moments can be false: r²SCAN with a U gave both to LaCuO₃, whose films are paramagnetic metals (Wang et al., arXiv:2504.07369, 2025)."], "caution": "Some of these results are doubtful; see the notes after them.", "values": {"magnetic_order": "antiferromagnetic", "kind_of_order_is_decided_in_this_method": true, "net_moment_μB_per_formula_unit": 0.0, "site_moments_μB": {"Cu": [0.78, -0.78], "F": [0.05, -0.05]}, "with_spin_orbit": {"sizes_of_spin_moments_μB": {"Cu": 0.78}}, "without_it_on_the_same_k_points": {"sizes_of_spin_moments_μB": {"Cu": 0.78}}, "list_of_orders": [{"order": "the ground state's order (spins opposed in none of the Cu–Cu pairs at 3.92 Å and all at 5.25 Å)", "energy_meV_per_magnetic_atom": -1.7}, {"order": "spins opposed in half of the Cu–Cu pairs at 3.92 Å and all at 5.25 Å", "energy_meV_per_magnetic_atom": -1.3}, {"order": "spins opposed in all of the Cu–Cu pairs at 3.92 Å and none at 5.25 Å", "energy_meV_per_magnetic_atom": -1.0}, {"order": "spins opposed in half of the Cu–Cu pairs at 3.92 Å and half at 5.25 Å", "energy_meV_per_magnetic_atom": -0.9}, {"order": "parallel spins", "energy_meV_per_magnetic_atom": 0}]}, "structure": {"cell": {"a": 5.541, "c": 10.499}, "sites": [["Ag", "2a", 0, 0, 0], ["Bi", "2b", 0, 0, 0.5], ["Cu", "4d", 0, 0.5, 0.25], ["F", "16k", 0.1632, 0.3134, 0.6253]], "relaxed_in": "r²SCAN+U (U = 3 eV on Cu)", "starting_structure": "a calculated one, made by putting other elements into a structure from the Materials Project or the Crystallography Open Database and relaxing it with the learned potential PET-OMat"}, "ground_state": {"method": "r²SCAN+U", "program": "dft", "energy_above_hull_meV_per_atom": 5}, "notes_on_the_results": {"notes": ["By their coarse meshes of k-points, the list's energies can be several meV off.", "Spins are parallel out to 3.92 Å, and opposed in all of the Cu–Cu pairs at 5.25 Å and in none at 5.54 Å. The spins form alternating (001) layers, 5.2 Å apart.", "This is the lowest state found from eight collinear starts. The list's distances and energies, per Cu, are from rougher runs with fewer k-points, on the structure relaxed from parallel spins. With the full k-points, and relaxed only where that promised a gain, this state lies 1.7 meV per Cu below parallel spins. Relaxing this order promised next to no gain, so its structure is the one to which the parallel start relaxed. The list leaves out further states, from −0.8 up.", "The electrons with a U may settle in several states, and this is the lowest that a search found in this cell."]}}